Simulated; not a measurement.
{"formula": "EuRu4B4", "space_group": "I4_1/acd", "property": "electric field gradients and quadrupole couplings", "method": {"name": "r²SCAN", "program": "dft", "known_error": "In our tests on 74 crystals, none a known magnet or with a U, 83 quadrupole couplings lay typically 10% from the measured ones, but small ones can be far off, and in four salts with nearly degenerate d orbitals Fe's Mössbauer splittings were mostly 1.6 to 3 times too large."}, "notes": ["The gradients are for atoms at rest. Vzz is the tensor's principal value of largest size. A coupling is the size of eQVzz/h, for the isotope's tabulated quadrupole moment Q (Stone, IAEA, INDC(NDS)-0833, 2021).", "Spin–orbit coupling is left out, which can move the gradients at and beside Eu. In our tests it moved some heavy elements' by next to nothing, and Bi's in Bi₂Se₃ by over half.", "The gradients are those of the magnetic state, whose order, uneven filling of the orbitals or slight distortion can give a site a gradient or an asymmetry that the structure's symmetry forbids. Where it makes a site's atoms differ, the largest is given. An NQR line leaves out the hyperfine field of that order, which would split it.", "The remaining notes are on the crystal's structure and ground state.", "A real form can lie above another if it is made at high pressure or temperature. DFT can also misrank two forms, as r²SCAN puts rutile above anatase, and hcp Co above bcc.", "r²SCAN puts Eu's filled 4f levels too high, which narrows the gap of a compound of divalent Eu or closes it, and its volume can be 5% too small. It also binds trivalent Eu too weakly, by about 0.6 eV for each Eu atom beyond its usual error, in our test against measurement.", "r²SCAN can choose the wrong magnetic order in a metal."], "caution": "Some of these results are doubtful; see the notes after them.", "structure": {"origin_choice": 2, "cell": {"a": 7.491, "c": 15.041}, "sites": [["Eu", "8b", 0, 0.25, 0.125], ["Ru", "32g", 0.1148, 0.1033, 0.437], ["B", "32g", 0.1416, 0.0834, 0.2937]], "relaxed_in": "r²SCAN", "starting_structure": "a calculated one from the Materials Project"}, "values": {"sites": {"Eu": {"Vzz_1e21_V_per_m2": null}, "Ru": {"Vzz_1e21_V_per_m2": -5.9, "asymmetry": 0.49, "isotope": "101Ru", "quadrupole_coupling_size_MHz": 65.6, "highest_NQR_line_MHz": 18.9}, "B": {"Vzz_1e21_V_per_m2": 0.39, "asymmetry": 0.78, "Vzz_axis": "at 63° to its shortest bond (to B)", "isotope": "11B", "quadrupole_coupling_size_MHz": 0.378, "highest_NQR_line_MHz": 0.207}}}, "ground_state": {"method": "r²SCAN", "program": "dft", "energy_above_hull_meV_per_atom": 59, "magnetic_order": "ferromagnetic", "kind_of_order_is_decided_in_this_method": false}, "notes_on_the_results": {"notes": ["In 10²¹ V/m², Vzz comes out as −3.8 (asymmetry 1.00) at Eu. That isn't given as a value, since the f shell isn't half full, and this calculation can't be relied on for which of its orbitals are filled.", "By Löwdin's projections, B's p orbital along the axis of Vzz holds 0.81 electrons, and the two across it 0.84 each on average. These counts move charge from anions to cations, so they compare only between sites with like neighbours, and to about 0.03 electron. In our tests an imbalance of under 0.2 electron followed the gradient poorly.", "At Ru, a coarser mesh of k-points may change the gradient by up to a quarter, or by 0.04 × 10²¹ V/m² where it is small.", "Where the asymmetry is near 1, Vzz's sign and axis say little.", "The remaining notes are on the crystal's structure and ground state.", "Another structure of this formula, one built by analogy with a form of LaRu₄B₄, in space group P4_2/n, lies 50 meV per atom below the crystal.", "The magnetic order is undecided, since the lowest states are too close to rank with confidence."]}, "run_times": {"this_property": ["r²SCAN single point with electric field gradients, 2 runs (36 atoms, spin-polarised): 73 s (147 k-points) and 88 s (245 k-points) on 16 vCPUs.", "r²SCAN single point (36 atoms, 200 k-points, spin-polarised): 2.0 min on 16 vCPUs (AMD EPYC).", "Together these used 75 vCPU-minutes."]}}